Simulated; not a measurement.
{"formula": "MgPd14Bi", "space_group": "P4/mmm", "property": "plasma frequency and Fermi velocity", "method": {"name": "r²SCAN", "program": "The DFT code and BoltzTraP2 26.3.1", "known_error": "In our tests on 28 metals, its plasma frequencies missed the measured ones by 13% in the median and were mostly too high, most of all in the magnets Fe and FeSn, at 1.7 and 2.6 times the measured."}, "notes": ["BoltzTraP2 interpolated the bands from 1326 irreducible k-points. The sums over the Fermi surface are at 300 K, without spin–orbit coupling. The plasma frequency is Drude's, unscreened. All electrons are taken to have one mean free path λ, which isn't calculated. Correlations that make electrons heavier are left out."], "values": {"plasma_frequency_eV": 3.47, "rms_fermi_velocity_1e5_m_per_s": 2.53, "resistivity_times_mean_free_path_1e-16_ohm_m2": 11.7, "lowest_plasma_frequency_eV": 3.2, "highest_plasma_frequency_eV": 3.6, "resistivity_times_mean_free_path_along_best_axis_1e-16_ohm_m2": 11.1, "resistivity_times_mean_free_path_along_worst_axis_1e-16_ohm_m2": 13.2}, "structure": {"cell": {"a": 5.626, "c": 7.843}, "sites": [["Mg", "1a", 0, 0, 0], ["Pd", "1b", 0, 0, 0.5], ["Pd", "1d", 0.5, 0.5, 0.5], ["Pd", "2e", 0, 0.5, 0.5], ["Pd", "2f", 0, 0.5, 0], ["Pd", "8r", 0.2472, 0.2472, 0.2532], ["Bi", "1c", 0.5, 0.5, 0]], "relaxed_in": "r²SCAN", "starting_structure": "a calculated one from the Alexandria database"}, "ground_state": {"method": "r²SCAN", "program": "dft", "energy_above_hull_meV_per_atom": 21, "magnetic_order": "none"}, "notes_on_the_results": {"notes": ["The plasma frequency is 3.60 eV in the ab plane and 3.20 along c, with a root mean square of 3.47. On their own k-mesh, these sums have 1.12 states per eV and atom at the Fermi level.", "The resistivity times λ is 11.1 × 10⁻¹⁶ Ω m² in the ab plane and 13.2 along c, with a harmonic mean of 11.7."]}, "run_times": {"this_property": ["r²SCAN single point with band energies, 11 runs (16 atoms, 245 k-points): from 13 s (bands at 40 k-points) to 42 s (bands at 442 k-points) on 16 vCPUs, summing to 5.6 min.", "BoltzTraP2, band interpolation and Boltzmann transport, 5 runs (16 atoms): from 5 s (16 bands, 40 irreducible k-points) to 18 s (16 bands, 1,326 irreducible k-points) on 4 vCPUs (AMD EPYC), summing to 42 s.", "Together these used 93 vCPU-minutes."]}}